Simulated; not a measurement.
{"material": "amorphous Hf₁₀Te₉₀ oxide", "nominal_atomic_percent": {"Hf": 3.33, "O": 66.67, "Te": 30.0}, "how_its_cells_were_made": "The learned potential PET-MAD-S 1.6 cooled 6 melts of about 100 atoms (starting temperature 2800 to 3100 K) at 61 to 67 K/ps, with its pressure corrected to DFT's, to 45% of their starting temperature, and then to 300 K in a few ps. VASP, in r²SCAN+rVV10 without spin, then relaxed each glass's atoms and volume at 0 K. Springs kept the hot anions from pairing. So fast a quench leaves more disorder than a real glass has, and the composition may really crystallise or unmix.", "cell": "Number 5 of 5. One cell's values scatter about the glass's.", "atoms_in_the_cell": {"Hf": 4, "O": 68, "Te": 30}, "structure": {"method": "A learned potential's quench, last relaxed in r²SCAN+rVV10 by our DFT code.", "cubic_cell_side_angstrom": 11.652, "positions_angstrom": {"Hf": [[10.83, 8.93, 10.17], [2.96, 3.86, 5.11], [9.96, 11.65, 8.03], [4.47, 0.89, 4.65]], "O": [[0.44, 10.15, 5.38], [4.73, 7.92, 3.78], [2.92, 0.09, 0.07], [5.97, 1.27, 3.44], [3.4, 0.18, 2.84], [9.4, 7.81, 9.22], [10.02, 10.88, 10.03], [4.83, 3.93, 10.37], [11.19, 4.64, 1.56], [9.05, 1.59, 8.97], [8.63, 5.33, 0.73], [2.69, 7.18, 11.02], [2.02, 10.04, 7.95], [3.28, 8.56, 5.95], [10.19, 0.83, 6.1], [0.69, 0.42, 3.68], [9.41, 2.66, 0.52], [7.19, 7.16, 7.66], [6.84, 1.32, 10.53], [8.68, 1.29, 3.14], [10.56, 3.49, 6.78], [4.93, 1.89, 0.91], [3.79, 3.47, 3.01], [9.76, 8.74, 5.73], [7.18, 6.27, 10.25], [10.4, 9.22, 2.75], [10.95, 9.81, 7.98], [7.14, 3.44, 2.16], [0.0, 4.98, 8.63], [0.04, 1.11, 8.45], [0.92, 4.04, 4.11], [2.35, 7.47, 2.3], [5.03, 10.38, 4.38], [5.41, 6.08, 0.35], [2.88, 5.79, 4.24], [5.85, 0.38, 6.16], [1.64, 3.69, 6.73], [8.17, 10.66, 1.81], [8.02, 2.55, 6.17], [7.98, 8.0, 2.36], [7.53, 3.8, 9.45], [0.32, 7.79, 0.21], [7.84, 10.6, 4.44], [6.5, 4.74, 6.6], [10.56, 11.62, 1.5], [4.21, 7.85, 8.24], [8.12, 11.11, 7.38], [9.67, 6.23, 6.77], [2.6, 5.62, 9.06], [1.7, 2.13, 1.68], [5.22, 5.57, 8.62], [2.94, 11.14, 5.47], [5.78, 11.01, 0.68], [5.58, 5.5, 4.26], [11.48, 1.23, 11.14], [2.57, 1.83, 4.94], [8.38, 4.88, 4.66], [2.06, 4.92, 1.53], [3.78, 5.1, 6.68], [4.74, 2.85, 5.44], [0.96, 10.03, 10.56], [1.83, 2.8, 9.98], [9.59, 8.85, 0.11], [0.54, 7.57, 9.21], [10.38, 6.51, 4.06], [6.85, 8.63, 0.07], [3.78, 10.15, 9.72], [4.32, 8.5, 0.78]], "Te": [[5.36, 6.37, 6.88], [8.55, 6.26, 8.63], [0.04, 2.57, 9.69], [9.68, 2.49, 5.36], [3.83, 4.24, 8.66], [3.45, 9.38, 4.24], [1.26, 0.44, 5.49], [9.56, 11.04, 3.2], [6.61, 3.89, 4.9], [9.3, 4.02, 1.86], [9.71, 0.63, 11.58], [0.71, 5.44, 2.87], [6.68, 9.42, 1.82], [5.3, 7.71, 10.99], [3.87, 9.55, 7.64], [11.46, 8.76, 6.46], [7.07, 1.57, 1.99], [1.14, 6.14, 10.23], [9.8, 7.81, 1.65], [4.24, 6.24, 3.02], [2.17, 8.46, 0.73], [6.91, 10.47, 6.06], [0.2, 4.92, 6.77], [7.23, 2.06, 8.83], [3.16, 3.34, 1.27], [8.88, 6.77, 5.11], [6.6, 4.66, 11.14], [2.13, 11.16, 9.7], [4.91, 0.56, 11.22], [1.8, 0.24, 1.92]]}}, "density": {"method": "The volume that VASP's r²SCAN+rVV10 gave after the learned potential's quench.", "known_error": "It was 4% from the measured density (root mean square) in 45 oxide glasses and dense films.", "g_per_cm3": 5.91}, "thermal_conductivity": {"method": "Calculated by the harmonic theory of Allen and Feldman, in r²SCAN+rVV10 without spin, by our plane-wave PAW DFT code. That relaxed the cell's atoms again at its volume, to 0.003 eV/Å, and found its force constants by perturbation theory, at 500 eV and Γ. They were interpolated to 4×4×4 wavevectors, with the long-ranged forces of the Born charges. A mode's diffusivity sums its couplings to the others by the heat flux, and we gave that sum's delta function a Gaussian's standard deviation of 0.9 meV, which is four spacings of the lower half of the modes. The modes have Bose–Einstein statistics, and the structure is frozen at every temperature. Anharmonicity, the long free paths of sound waves, any electrons' heat and a film's interfaces are left out.", "known_error": "It usually reads low, and it failed its check on films. For about 55 bulk oxide glasses at room temperature, it gave a median 0.8 of the measured value, and 0.65 to 1.1 for eight in ten. About a quarter of those were measured as diffusivities, which we multiplied by our own heat capacities. For 19 oxide and nitride films the median was 0.8 too, but that range was 0.5 to 1.6, and it predicted the changes between one laboratory's films no better than assuming none. In–Zn and In–Ga–Zn oxides read 0.45 to 0.75, and no oxide of Hf or Zr could be checked. Other temperatures are nearly unchecked, and the cold values can be much lower still, as Si₃N₄'s was at 100 K.", "at_300_k_w_per_m_k": 0.56, "along_x_y_and_z_at_300_k_w_per_m_k": [0.587, 0.562, 0.532], "by_temperature_w_per_m_k": {"100 K": 0.322, "150 K": 0.416, "200 K": 0.481, "250 K": 0.527, "300 K": 0.56, "400 K": 0.602, "500 K": 0.626, "600 K": 0.64}}, "dielectric_response": {"method": "Perturbation theory in r²SCAN+rVV10 by our DFT code, on a shifted 2×2×2 mesh, with the ions' part from the harmonic modes at Γ. One soft mode can dominate that part in a cell.", "known_error": "These weren't themselves checked against measurements. In 356 oxide cells both constants were a median 2% above those of a method in VASP, whose static constant erred by about 25% against measured oxides. That one was 1.6 to 1.8 times too high for five of nine films with much La or Zr, and only 0.4 to 0.6 of the four highest measured constants, those of Nb₂O₅, SrTa₂O₆, LaLuO₃ and a bismuth borate.", "electronic_dielectric_constant": 4.59, "static_dielectric_constant": 29.1, "mean_born_charges_e": {"Hf": 5.56, "O": -2.27, "Te": 4.4}}, "notes_on_the_results": {"remarks": ["One melt gave no relaxation. The relaxation stalled."]}, "run_times": ["r²SCAN+rVV10 relaxation, perturbation theory with a field and Allen–Feldman sums in our DFT code (102 atoms): 695 s on 16 vCPUs (AMD EPYC)."]}